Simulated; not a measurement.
{"formula": "Cu6Zn6In", "space_group": "Immm", "property": "Bader charges", "method": {"name": "r²SCAN, with Bader's analysis of the density", "program": "our DFT code", "known_error": "In our tests on over 100 crystals, our DFT code's and VASP's mean charges of an element differed by 0.01 e in the median, and by about 0.3 e at most, in perchlorates, where our DFT code's match a calculation with all the electrons."}, "notes": ["Sites are numbered by element in the order of the structure's list, and are given only where an element's atoms differ by 0.05 e or more.", "A Bader charge is not an oxidation state: in a salt it's usually smaller, and in an alloy it also counts how the atoms share the space.", "Our own script averages the atoms' charges, and gives any maximum of the density on a bond between two like atoms of a non-metal or metalloid to those atoms.", "Electrons between the atoms, as in an electride, count as an atom's unless the density has a maximum there."], "values": {"mean_charges_e": {"Cu": -0.21, "Zn": 0.14, "In": 0.42}, "charges_of_unlike_sites_e": {"Zn1": 0.16, "Zn2": 0.09, "Zn3": 0.16}, "mean_basin_volumes_Å3": {"Cu": 12.7, "Zn": 13.5, "In": 19.3}}, "structure": {"cell": {"a": 4.915, "b": 8.426, "c": 8.54}, "sites": [["Cu", "4g", 0, 0.2293, 0], ["Cu", "8k", 0.25, 0.25, 0.25], ["Zn", "4h", 0, 0.1566, 0.5], ["Zn", "4i", 0, 0, 0.2002], ["Zn", "4j", 0.5, 0, 0.3495], ["In", "2b", 0, 0.5, 0.5]], "relaxed_in": "r²SCAN", "starting_structure": "a calculated one from the Alexandria database"}, "ground_state": {"method": "r²SCAN", "program": "our DFT code", "energy_above_hull_meV_per_atom": 47, "magnetic_order": "none"}, "run_times": {"this_property": ["Our DFT code, r²SCAN single point with Bader charges (13 atoms, 500 k-points): 25 s on 16 vCPUs (Intel Xeon)."]}}